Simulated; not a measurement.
{"formula": "Cs2KCl3", "space_group": "P-3m1", "property": "band gap", "method": {"name": "HSE06, without phonons or spin–orbit coupling, but for the values that name the coupling", "program": "dft"}, "caution": "The crystal's structure or ground state is in some doubt; see the notes after the results.", "structure": {"cell": {"a": 4.689, "c": 11.783}, "sites": [["Cs", "2d", "1/3", "2/3", 0.3207], ["K", "1a", 0, 0, 0], ["Cl", "1b", 0, 0, 0.5], ["Cl", "2d", "1/3", "2/3", 0.8589]], "relaxed_in": "r²SCAN+rVV10", "starting_structure": "a calculated one from the Open Quantum Materials Database"}, "values": {"band_gap_eV": 6.29, "gap_type": "direct", "valence_top_at": "Γ", "conduction_bottom_at": "Γ", "least_direct_gap_eV": 6.29, "band_gap_with_spin_orbit_eV": 6.26}, "ground_state": {"method": "r²SCAN+rVV10", "program": "dft", "energy_above_hull_meV_per_atom": 37, "band_gap_eV": 5.47, "magnetic_order": "none"}, "notes_on_the_results": {"notes": ["The gap with spin–orbit coupling is HSE06's, less the 0.03 eV that the coupling takes from the gap in r²SCAN on this structure.", "The remaining notes are on the crystal's structure and ground state.", "Learned potentials relaxed some other structures of this formula and put them higher, and DFT didn't calculate them, so one may still be lower."], "on_the_method": {"known_error": "In our tests on 19 halides to which it gave over 6 eV, HSE06 was 2 eV narrower than the measured gap on average."}}, "run_times": {"this_property": ["HSE06 single point with band energies (6 atoms, 36 k-points, bands at 6 k-points): 16 s on 16 vCPUs (Intel Xeon).", "r²SCAN single point, 2 runs (6 atoms): 5 s (50 k-points) and 7 s (243 k-points) on 4 vCPUs (Intel Xeon).", "r²SCAN single point with band energies, 2 runs (6 atoms, 50 k-points): 6 s (bands at 14 k-points) and 11 s (bands at 51 k-points) on 4 vCPUs (Intel Xeon).", "r²SCAN+SOC single point with band energies (6 atoms, 50 k-points, with a search for the band edges over many further k-points): 5 s on 16 vCPUs (Intel Xeon).", "Together these used 7.5 vCPU-minutes.", "Of these, the runs added for a study of the band edges with spin–orbit coupling (methods run: r²SCAN, r²SCAN+SOC) used 3.3 vCPU-minutes.", "A calculation may also rest on runs that weren't added for it."]}}